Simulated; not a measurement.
{"formula": "Bi2S3", "space_group": "Pnma", "property": "the optical frequencies, with the atoms that move in each", "method": {"name": "lattice dynamics at Γ, starting from the crystal as relaxed in revPBE+D3", "program": "our DFT code", "run_in": "revPBE+D3", "as_run": ["Our DFT code calculated the vibrations at Γ by perturbation theory in revPBE+D3, for the relaxed crystal."], "in_general": "The harmonic frequencies at the zone centre of the primitive cell are calculated in the ground state's own method and magnetic order, for a metal or an insulator. They leave out the longitudinal shift, anharmonicity and the rest of the zone, so they can't show that a crystal is stable. Against 15 or more crystals' measurements, r²SCAN's and HSE06's highest frequency was typically 2 or 3% off, more if soft. Our DFT code gives the force constants, or VASP the forces on displaced atoms, from which our own scripts take them. The scripts impose the crystal's symmetry and the acoustic sum rule, and find the modes."}, "notes": ["Our DFT code calculated the vibrations at Γ by perturbation theory in revPBE+D3, for the relaxed crystal."], "values": {"lowest_optical_vibration_at_Γ_in_cm⁻¹": 29, "highest_vibration_at_Γ_without_the_longitudinal_shift_in_cm⁻¹": 298}, "structure": {"cell": {"a": 10.999, "b": 3.957, "c": 10.863}, "sites": [["Bi", "4c", 0.0003, 0.25, 0.1755], ["Bi", "4c", 0.3299, 0.25, 0.9689], ["S", "4c", 0.0511, 0.25, 0.6292], ["S", "4c", 0.2199, 0.25, 0.3019], ["S", "4c", 0.3773, 0.25, 0.5587]], "relaxed_in": "revPBE+D3", "starting_structure": "a measured one from the Crystallography Open Database"}, "notes_on_the_results": {"notes": ["Optical vibrations at Γ in cm⁻¹, each with the element that has the largest share of its kinetic energy: 29 (87% Bi), 32 (91% Bi), 35 (94% Bi), 37 (97% Bi), 41 (96% Bi), 43 (97% Bi), 48 (92% Bi), 49 (94% Bi), 53 (95% Bi), 53 (95% Bi), 56 (95% Bi), 56 (96% Bi), 70 (89% Bi), 72 (92% Bi), 73 (82% Bi), 85 (88% Bi), 88 (88% Bi), 89 (93% Bi), 95 (93% Bi), 102 (92% Bi), 112 (89% Bi), 121 (81% S), 126 (78% S), 139 (87% S), 151 (91% S), 175 (80% S), 179 (97% S), 188 (89% S), 190 (95% S), 191 (98% S), 195 (96% S), 196 (92% S), 201 (93% S), 202 (96% S), 203 (96% S), 206 (97% S), 207 (96% S), 212 (96% S), 212 (97% S), 213 (92% S), 215 (100% S), 218 (100% S), 231 (99% S), 233 (99% S), 235 (97% S), 238 (97% S), 243 (95% S), 244 (94% S), 252 (97% S), 253 (96% S), 265 (94% S), 265 (93% S), 274 (89% S), 277 (97% S), 283 (96% S), 284 (95% S), 298 (95% S). In a polar crystal these are the transverse frequencies.", "Each element's frequency in cm⁻¹, if one of its atoms moved in every primitive cell, all in step, with the other atoms held, as a root mean square over sites and directions: Bi 86 and S 216. That leaves out the forces between an atom and its own copies, the nearest 4.0 Å away, so an atom that moved alone could be far faster. The root mean square of all the frequencies at Γ, with the three acoustic ones as zero, is 176 cm⁻¹."]}, "run_times": {"this_calculation": ["Our DFT code, revPBE+D3 DFPT Γ-point phonons with their ground state, 2 runs (20 atoms): 12 min (216 k-points) and 17 min (48 k-points) on 16 vCPUs (Intel Xeon)."]}}